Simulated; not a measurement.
{"step": "CH4* → CH3* + H*", "face": "Ir(211)", "about": "Part of a network of reactions for the thermal atomic layer deposition of Ir on itself. The slab was cut from the crystal at rev-vdW-DF2's lattice (a = 3.859 Å), and is 8.5 Å thick, with its lowest 50% of atoms held. It has (111) terraces three atoms wide, between (100) steps. In rev-vdW-DF2's tests of this slab with Cl, CO and an adatom, a finer k-mesh than the energies' moved an energy of adsorption by up to 0.008 eV (0.4%), a wider cell (where the site was the same) by 0.009 eV (0.5%), and more held layers by 0.02 eV (1.2%), where the percentages are of those energies' mean size.", "method": "Plane-wave PAW DFT in our DFT code. rev-vdW-DF2 made the structures and vibrations, from starts that learned potentials proposed, and r²SCAN+rVV10, optB88-vdW and RPBE are single points on those structures. optB88-vdW is close kin to rev-vdW-DF2, so their agreement shows little, and RPBE has no dispersion, so it binds large fragments too weakly. A star marks what is adsorbed. Each fragment is alone in its cell on a clean face, where a film that grows is crowded and rough. Energies are electronic, with no zero-point energy unless they say so. The slab is Ir72, with its lowest 36 atoms held, in a cell of 1.09 nm² by 25 Å, with a dipole correction. Its k-mesh is 2×2 shifted for structures and 3×3 shifted for energies, which are extrapolated from a Gaussian smearing of 0.2 eV. Each energy had a search for lower electronic states. rev-vdW-DF2's also tested for a magnet, and the other methods have spin only where it found one. Wavenumbers are with the slab held still, so by the reduced mass the stretch of a bond to one of its atoms is too low, by up to about half where that atom is much the lighter. Reactants and products are each at their lowest found, and apart, from runs that aren't among those timed here. Free molecules and solids were relaxed in rev-vdW-DF2 too, in cells and meshes of their own, and each method has one cutoff for them and the slab. Atoms count as bonded within 1.22 times the sum of their covalent radii plus 0.1 Å, and hollows of different stacking aren't told apart.", "search": "The learned potential PET-MAD began 18 scans and 40 guesses with the bonds half made, and refined the lowest, which it also tried at 24 other places. Another learned potential climbed from 32 copies of the lowest tops. DFT tried 4 of the lowest paths, and a lower one may exist. Moves between sites and conformers are taken to be faster than the step. One calculator jumped between all these structures, which is the likely cause of any warning on its trajectory's energy.", "known_errors": ["Against 15 barriers of small molecules on Ru, Rh, Ir and NiAl, derived from measurements (three are those of functionals that match molecular beams, one of them RPBE), the mean absolute error was 0.41 eV (46% of the mean size) in rev-vdW-DF2, 0.50 (55%) in r²SCAN+rVV10, 0.35 (39%) in optB88-vdW and 0.16 (18%) in RPBE. On average rev-vdW-DF2 put the 7 from the gas 0.56 eV (77%) too low, the 5 splittings on the surface 0.29 eV (31%) too low and the 3 recombinations 0.28 eV (22%) too high. In rev-vdW-DF2, 29 differences between them of over 0.2 eV (0.87 on average) were 58% off, and 86% had the right sign. So rev-vdW-DF2 missed our pass mark (0.2 eV and 25%, with differences under 50% off and 85% right in sign). RPBE met it. Trends between faces are barely tested. No measured case had a halogen, a precursor or a large ligand, or was on Mo or a silicide.", "A random 162 steps were searched again on PET-MAD alone, about three times as hard and from another seed. In rev-vdW-DF2 its top was over 0.1 eV lower (about 14% of a typical barrier) in 24, and that much higher in 11. Only 10 of the lower ones were converged saddles that lead to the products, and those were at most 0.5 eV lower.", "As a test of the program alone, VASP made r²SCAN+rVV10 single points on the same structures for 1099 steps of smaller fragments without spin. Its barriers differed from our DFT code's by a mean 0.004 eV (0.6% of their mean size), and by at most 0.03."], "outcome": "The top is a saddle that was converged on DFT's forces, with a negative curvature along its mode. DFT relaxations from its two sides gave the structures before and after it. Those could stop at 0.05 eV/Å, so either may be a shelf and no true minimum.", "top_above_the_reactants_eV": {"rev-vdW-DF2": 0.23, "r²SCAN+rVV10": 0.22, "optB88-vdW": 0.3, "RPBE": 0.31, "range": "0.09 eV, 34% of their mean size (0.08 eV without RPBE)"}, "top_above_the_free_molecule_eV": {"rev-vdW-DF2": 0.01, "r²SCAN+rVV10": -0.14, "optB88-vdW": 0.08, "RPBE": 0.48, "range": "0.62 eV, 349% of their mean size (0.22 eV without RPBE)", "signs": "differ"}, "reaction_energy_eV": {"rev-vdW-DF2": -0.8, "r²SCAN+rVV10": -0.94, "optB88-vdW": -0.68, "RPBE": -0.62, "range": "0.32 eV, 42% of their mean size (0.26 eV without RPBE)", "signs": "agree"}, "rates": {"about": "By transition-state theory, at kT/h over the highest in free energy of the top and the two sides, with no tunnelling, diffusion or count of equivalent paths. Where two fragments meet, a constant is per site, and is to be multiplied by both coverages. The adsorbate's atoms vibrate harmonically on a rigid slab, with imaginary modes and those under 50 cm⁻¹ raised to that, which understates the entropy of what is loosely bound.", "°C": [200, 300, 400], "forward": {"rev-vdW-DF2_zero_point_change_to_the_top_eV": -0.1, "rev-vdW-DF2_prefactor_over_the_top_at_300_°C_per_s": "7.9e+11", "log10_rate_constant_per_s": {"rev-vdW-DF2": [10.5, 10.7, 10.9], "r²SCAN+rVV10": [10.6, 10.9, 11.0], "optB88-vdW": [9.8, 10.1, 10.4], "RPBE": [9.6, 10.0, 10.3], "range": [1.0, 0.9, 0.7], "range_without_RPBE": [0.8, 0.8, 0.6]}}, "backward": {"rev-vdW-DF2_zero_point_change_to_the_top_eV": 0.02, "rev-vdW-DF2_prefactor_over_the_top_at_300_°C_per_s": "4.7e+13", "log10_rate_constant_per_s": {"rev-vdW-DF2": [2.4, 4.4, 5.9], "r²SCAN+rVV10": [1.0, 3.3, 4.9], "optB88-vdW": [2.9, 4.8, 6.2], "RPBE": [3.4, 5.3, 6.6], "range": [2.4, 2.0, 1.7], "range_without_RPBE": [1.9, 1.5, 1.3]}}, "from_the_gas": {"about": "Of an ideal gas that is trapped at every collision, and then either leaves or takes this step, on 15 sites a nm².", "collisions_per_site_and_s_at_10_Pa": [20000.0, 18000.0, 17000.0], "log10_chance_per_collision": {"rev-vdW-DF2": [-1.1, -1.1, -1.1], "r²SCAN+rVV10": [-0.1, -0.2, -0.3], "optB88-vdW": [-1.8, -1.7, -1.6], "RPBE": [-6.1, -5.2, -4.6], "range": [6.0, 5.0, 4.3], "range_without_RPBE": [1.7, 1.5, 1.3]}}}, "in_rev-vdW-DF2": {"apart": {"CH4*": "no bond to the slab", "CH3*": "C to 2 Ir; H to 1 Ir", "H*": "H to 2 Ir"}, "along_the_path": {"before": {"eV_against_the_top_on_the_structures_mesh": -0.25, "parting_C1–H3_Å": 1.13, "bonded": "no bond to the slab"}, "top": {"eV_against_the_top_on_the_structures_mesh": 0.0, "parting_C1–H3_Å": 1.43, "bonded": "C to 1 Ir; H to 1 Ir"}, "after": {"eV_against_the_top_on_the_structures_mesh": -0.97, "parting_C1–H3_Å": 2.74, "bonded": "C to 2 Ir; H to 1 Ir; H to 2 Ir"}}, "at_the_top": {"bonds_to_the_slab_Å": {"C1–Ir(s)": [2.26], "H3–Ir(s)": [1.72]}, "own_bonds_Å": {"C1–H2": 1.1, "C1–H4": 1.1, "C1–H5": 1.09}, "bader_charge_e": 0.02, "bader_charges_e": {"C1": -0.18, "H2": 0.07, "H3": 0.03, "H4": 0.05, "H5": 0.06}, "work_function_eV": {"clean": 5.53, "with_it": 5.06}, "d_band_centre_of_the_bonded_atoms_when_clean_eV": -1.9, "largest_move_of_a_slab_atom_Å": 0.09, "wavenumbers_cm-1": "819i 66 115 126 364 438 845 852 1194 1362 1399 1741 2947 3021 3080", "structure_Å": "C1 0.00 0.00 2.17; H2 0.10 1.08 2.00; H3 0.59 -0.97 1.30; H4 0.85 -0.32 2.79; H5 -0.92 -0.27 2.69; Ir(s) -0.56 -0.61 0.08"}}, "notes": ["In RPBE the reactant lies above the free molecule at this structure, so that method's rates here mean little.", "No barrier was sought between the gas and its adsorbed state."], "run_times": ["a search for a fragment's poses with the learned potential PET-MAD (77 atoms): 119 s on 16 vCPUs (AMD EPYC).", "a search for a step's saddles with the learned potential PET-MAD (77 atoms): 794 s on 16 vCPUs (Intel Xeon).", "rev-vdW-DF2 search for a saddle and its ends in our DFT code, with the learned potential PET-MAD choosing the steps, 2 runs (77 atoms): 437 to 1,617 s each on 16 vCPUs (AMD EPYC, Intel Xeon).", "rev-vdW-DF2 relaxation of a slab in our DFT code (72 atoms): 37 s on 16 vCPUs (AMD EPYC).", "rev-vdW-DF2 single point on a slab in our DFT code, with a search for lower electronic states, 3 runs (72 to 77 atoms): 23 to 432 s each on 16 vCPUs (AMD EPYC, Intel Xeon).", "r²SCAN+rVV10 single point on a slab in our DFT code, with a search for lower electronic states, 2 runs (72 to 77 atoms): 120 to 476 s each on 16 vCPUs (AMD EPYC, Intel Xeon).", "optB88-vdW single point on a slab in our DFT code, with a search for lower electronic states, 2 runs (72 to 77 atoms): 48 to 94 s each on 16 vCPUs (AMD EPYC, Intel Xeon).", "RPBE single point on a slab in our DFT code, with a search for lower electronic states, 2 runs (72 to 77 atoms): 37 to 211 s each on 16 vCPUs (AMD EPYC, Intel Xeon).", "searches for saddles and their ends with a learned potential, and not DFT (77 atoms): 23 s on one shared H100.", "rev-vdW-DF2 force constants of an adsorbate by finite differences in our DFT code (77 atoms): 635 s on 16 vCPUs (AMD EPYC)."]}